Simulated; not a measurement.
{"formula": "C11H9N5OS", "space_group": "P-1", "property": "Bader charges", "method": {"name": "r²SCAN+rVV10, with Bader's analysis of the density", "program": "our DFT code", "known_error": "In our tests on over 100 crystals, our DFT code's and VASP's mean charges of an element differed by 0.01 e in the median, and by about 0.3 e at most, in perchlorates, where our DFT code's match a calculation with all the electrons."}, "notes": ["Sites are numbered by element in the order of the structure's list, and are given only where an element's atoms differ by 0.05 e or more.", "A Bader charge is not an oxidation state: in a salt it's usually smaller, and in an alloy it also counts how the atoms share the space.", "Our own script averages the atoms' charges, and gives any maximum of the density on a bond between two like atoms of a non-metal or metalloid to those atoms.", "The remaining notes are on the crystal's structure and ground state.", "In a crystal of molecules, the gap in r²SCAN+rVV10 was typically 35 to 45% narrower than by G₀W₀ in our tests."], "values": {"mean_charges_e": {"C": 0.27, "H": 0.14, "O": -1.11, "N": -0.66, "S": 0.12}, "charges_of_unlike_sites_e": {"C1": -0.05, "C2": -0.04, "C3": -0.05, "C4": -0.03, "C5": 0.0, "C6": -0.03, "C7": 0.48, "C8": 0.69, "C9": 0.41, "C10": 1.22, "C11": 0.39, "H1": 0.05, "H2": 0.07, "H3": 0.05, "H4": 0.06, "H5": 0.07, "H6": 0.56, "H7": 0.16, "H8": 0.13, "H9": 0.14, "N1": -0.68, "N2": -0.88, "N3": -0.08, "N4": -0.78, "N5": -0.86}, "mean_basin_volumes_Å3": {"C": 9.6, "H": 5.7, "O": 14.2, "N": 13.7, "S": 33.2}}, "structure": {"cell": {"a": 7.825, "b": 8.652, "c": 8.683, "alpha": 106.67, "beta": 97.22, "gamma": 95.15}, "sites": [["C", "2i", 0.0005, 0.3762, 0.2942], ["C", "2i", 0.0232, 0.7873, 0.7973], ["C", "2i", 0.0755, 0.5104, 0.7673], ["C", "2i", 0.1211, 0.8362, 0.9524], ["C", "2i", 0.1761, 0.5595, 0.9222], ["C", "2i", 0.1967, 0.7234, 0.0148], ["C", "2i", 0.2631, 0.4441, 0.9864], ["C", "2i", 0.2884, 0.0376, 0.4586], ["C", "2i", 0.3458, 0.4632, 0.142], ["C", "2i", 0.4201, 0.2204, 0.3688], ["C", "2i", 0.4803, 0.7193, 0.7413], ["H", "2i", 0.0297, 0.123, 0.2532], ["H", "2i", 0.054, 0.3827, 0.6971], ["H", "2i", 0.0791, 0.4155, 0.4141], ["H", "2i", 0.143, 0.9635, 1.0232], ["H", "2i", 0.2745, 0.7635, 0.1348], ["H", "2i", 0.279, 0.219, 0.6846], ["H", "2i", 0.3621, 0.561, 0.2545], ["H", "2i", 0.3929, 0.6105, 0.6687], ["H", "2i", 0.4049, 0.8127, 0.8006], ["O", "2i", 0.3613, 0.0592, 0.3282], ["N", "2i", 0.2839, 0.2929, 0.8926], ["N", "2i", 0.3043, 0.1875, 0.5639], ["N", "2i", 0.3741, 0.2191, 0.9799], ["N", "2i", 0.3881, 0.3022, 0.509], ["N", "2i", 0.4116, 0.3225, 0.1313], ["S", "2i", 0.2046, 0.8609, 0.4699]], "relaxed_in": "r²SCAN+rVV10", "starting_structure": "a measured one from the Crystallography Open Database"}, "ground_state": {"method": "r²SCAN+rVV10", "program": "our DFT code", "energy_above_hull_meV_per_atom": 286, "magnetic_order": "none"}, "notes_on_the_results": {"notes": ["The remaining notes are on the crystal's structure and ground state.", "Its volume ends 6% smaller than in the measured structure from which it began. The calculation leaves out thermal and zero-point expansion."]}, "run_times": {"this_property": ["Our DFT code, r²SCAN+rVV10 single point with Bader charges (54 atoms, 96 k-points): 44 s on 16 vCPUs (Intel Xeon)."]}}